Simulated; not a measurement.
{"material": "amorphous Hf₀.₆Mg₀.₄O₁.₆ on Si", "family": "amorphous insulators on silicon, germanium and other cubic channels", "design": {"channel": "Si", "host": "Hf", "guest": "Mg", "share": 0.4, "nitrogen": 0}, "what": "one periodic stack of amorphous Hf₀.₆Mg₀.₄O₁.₆ and Si(001), with two interfaces", "formula": "Hf27Mg18O88Si88", "method": "A stack is periodic, with two abrupt interfaces on Si(001), and has no native oxide, interlayer, hydrogen or fixed charge. The insulator has just enough extra anions to take the electrons of the faces' cut bonds. The insulator was melted and quenched between the faces by the learned potential PET-MAD, with every mass set to 25 u, under restraints that keep the channel whole, its back bonds free of anions, the anions apart and the film unpolarised. Then r²SCAN relaxed it for up to about eight steps at one k-point, with the channel's inner planes held, and lined up the two sides by the potentials at their atoms. The insulator's edges are medians over 6 cells of the glass alone, which PET-MAD quenched and r²SCAN relaxed. They are from PBE0 with 1/ε∞ of exact exchange, in one snapshot of PET-MAD's zero-point and 300 K vibrations. The channel's edges are HSE06's at r²SCAN's lattice, with the valence edge raised as spin–orbit coupling raises r²SCAN's. The code is our DFT code, but for the channel's lattice and spin–orbit shift and the glass's ε∞, which are VASP's.", "check_against_measurements": {"summary": "This method failed its check, against internal photoemission from one group on 12 channels and photoemission from seven groups on silicon. Between channels, a change in the insulator's conduction edge over the channel's valence edge was 0.68 eV off (root mean square), where 0.5 was allowed and predicting no change gives 0.70. A change of insulator was 0.69 eV off for electrons, against 0.64, and 0.87 for holes, against 0.92. Without silica, both were about twice as far off as predicting no change. Against internal photoemission, the conduction edges of insulators other than silica lay 0.5 eV too low on silicon, on average, and 0.5 eV too high on germanium. Barriers for holes were 0.7 eV too high on average, and Al₂O₃'s and HfO₂'s on silicon 0.9 to 2.3 eV too high. Nine of the alloy channels weren't compared, SiGe among them. The channel's gap, which the barrier for electrons subtracts, is unchecked, as are the density, the permittivity and the bonds.", "properties": {}}, "caveats": ["The potential feels no long-range field, and it sets where the ions near the interface end up, and so the interface's dipole. Melting eight pairs again in r²SCAN moved their mean barriers by up to 0.7 eV, and the standard errors leave that out.", "A stack has a gap if r²SCAN gives it over 0.3 eV at its one k-point. The others are averaged in, and the mean is unsound if they are the majority.", "By our own rule, a cell is partly crystallised if its cations' strongest Bragg peak is over half a perfect crystal's. Glassy ones have 0.15 to 0.4 of it, and some lie between.", "The hybrid's gaps of these glasses can miss those of real films by about 2 eV either way. Silica's is 9.9 eV against a measured 8.9 (Afanas'ev and Stesmans, 2000)."], "against_photoemission": "This very pair wasn't compared. In the check's HfO₂ on Si, the insulator's conduction edge over the channel's valence edge is 0.65 eV below the median of 3 series of measurements (whose values span 0.1 eV), and the barrier for holes is 1.12 eV above the median of 6 series of measurements (whose values span 0.6 eV). In the check's Hf₀.₇Si₀.₃O₂ on Si, the insulator's conduction edge over the channel's valence edge is 0.37 eV below the median of 2 series of measurements (whose values span 0.5 eV), and the barrier for holes is 1.20 eV above the median of 2 series of measurements (whose values span 0.6 eV). In the check's Hf₀.₉Si₀.₁O₂ on Si, the insulator's conduction edge over the channel's valence edge is 0.25 eV below one group's measured value, and the barrier for holes is 0.63 eV above one group's measured value. This design may miss by another amount.", "this_stack": {"electron_barrier_ev": 1.604, "hole_barrier_ev": 3.517, "r2scan_gap_at_one_k_point_ev": 1.202}, "mean_of_all_stacks": {"electron_barrier_ev": 1.627, "hole_barrier_ev": 3.495, "percent_with_a_gap": 100.0}, "partly_crystallised": false, "strongest_bragg_peak_of_the_cations": 0.193, "mean_atom_of_the_channel_faces": {"bonds_to_insulator_anions": 2.062, "bonds_to_insulator_cations": 0.125, "bonds_along_the_face": 0.0, "share_with_under_four_bonds": 0.0}, "largest_force_left_ev_angstrom": 0.078, "quench_ps": 14.1, "structure_from_learned_potential": {"lattice_angstrom": [[10.88, 0.0, 0.0], [0.0, 10.88, 0.0], [0.0, 0.0, 29.547]], "sites_fractional": [["Si", 0.0247, 0.0146, 0.4586], ["Si", 0.2369, 0.2201, 0.4629], ["Si", 0.9683, 0.4851, 0.4653], ["Si", 0.2802, 0.7853, 0.4578], ["Si", 0.4829, 0.994, 0.4513], ["Si", 0.762, 0.2719, 0.4653], ["Si", 0.5199, 0.5054, 0.4543], ["Si", 0.7116, 0.7261, 0.4638], ["Si", 0.1255, 0.3784, 0.4222], ["Si", 0.3682, 0.1288, 0.4088], ["Si", 0.132, 0.8793, 0.4107], ["Si", 0.3749, 0.6257, 0.4155], ["Si", 0.6342, 0.3719, 0.411], ["Si", 0.8701, 0.1237, 0.4195], ["Si", 0.6246, 0.8719, 0.4133], ["Si", 0.8679, 0.628, 0.418], ["Si", 0.9994, 0.2517, 0.3723], ["Si", 0.2496, 0.0015, 0.3642], ["Si", 0.9984, 0.749, 0.3701], ["Si", 0.2466, 0.4989, 0.3712], ["Si", 0.5017, 0.2518, 0.3671], ["Si", 0.7519, 0.0003, 0.3697], ["Si", 0.4985, 0.7484, 0.3677], ["Si", 0.7542, 0.5038, 0.3674], ["Si", 0.125, 0.125, 0.3222], ["Si", 0.375, 0.375, 0.3222], ["Si", 0.125, 0.625, 0.3222], ["Si", 0.375, 0.875, 0.3222], ["Si", 0.625, 0.125, 0.3222], ["Si", 0.875, 0.375, 0.3222], ["Si", 0.625, 0.625, 0.3222], ["Si", 0.875, 0.875, 0.3222], ["Si", 0.0, 0.0, 0.2762], ["Si", 0.25, 0.25, 0.2762], ["Si", 0.0, 0.5, 0.2762], ["Si", 0.25, 0.75, 0.2762], ["Si", 0.5, 0.0, 0.2762], ["Si", 0.75, 0.25, 0.2762], ["Si", 0.5, 0.5, 0.2762], ["Si", 0.75, 0.75, 0.2762], ["Si", 0.125, 0.375, 0.2301], ["Si", 0.375, 0.125, 0.2301], ["Si", 0.125, 0.875, 0.2301], ["Si", 0.375, 0.625, 0.2301], ["Si", 0.625, 0.375, 0.2301], ["Si", 0.875, 0.125, 0.2301], ["Si", 0.625, 0.875, 0.2301], ["Si", 0.875, 0.625, 0.2301], ["Si", 0.0, 0.25, 0.1841], ["Si", 0.25, 0.0, 0.1841], ["Si", 0.0, 0.75, 0.1841], ["Si", 0.25, 0.5, 0.1841], ["Si", 0.5, 0.25, 0.1841], ["Si", 0.75, 0.0, 0.1841], ["Si", 0.5, 0.75, 0.1841], ["Si", 0.75, 0.5, 0.1841], ["Si", 0.125, 0.125, 0.1381], ["Si", 0.375, 0.375, 0.1381], ["Si", 0.125, 0.625, 0.1381], ["Si", 0.375, 0.875, 0.1381], ["Si", 0.625, 0.125, 0.1381], ["Si", 0.875, 0.375, 0.1381], ["Si", 0.625, 0.625, 0.1381], ["Si", 0.875, 0.875, 0.1381], ["Si", 0.0024, 0.002, 0.0896], ["Si", 0.2466, 0.2474, 0.0894], ["Si", 0.0081, 0.496, 0.0896], ["Si", 0.2483, 0.7504, 0.0911], ["Si", 0.5026, 0.9987, 0.0908], ["Si", 0.7579, 0.2408, 0.0939], ["Si", 0.4999, 0.5047, 0.0926], ["Si", 0.7551, 0.7435, 0.0899], ["Si", 0.1225, 0.3669, 0.0386], ["Si", 0.3732, 0.1189, 0.0435], ["Si", 0.1248, 0.871, 0.0427], ["Si", 0.3735, 0.628, 0.0443], ["Si", 0.638, 0.3765, 0.0539], ["Si", 0.8802, 0.1294, 0.0425], ["Si", 0.6349, 0.8767, 0.0441], ["Si", 0.8858, 0.6192, 0.0421], ["Si", 0.9748, 0.2704, 0.9832], ["Si", 0.268, 0.9731, 0.9952], ["Si", 0.985, 0.7654, 0.993], ["Si", 0.2795, 0.4769, 0.9972], ["Si", 0.4964, 0.2732, 0.0117], ["Si", 0.7791, 0.9793, 0.9955], ["Si", 0.4913, 0.7686, 0.0013], ["Si", 0.7703, 0.4711, 0.0019], ["Mg", 0.4379, 0.9588, 0.5445], ["Mg", 0.28, 0.4902, 0.5933], ["Hf", 0.1623, 0.9239, 0.6629], ["O", 0.4031, 0.5168, 0.6444], ["O", 0.1594, 0.1781, 0.7744], ["O", 0.0754, 0.9763, 0.604], ["O", 0.9249, 0.1337, 0.7784], ["O", 0.2872, 0.5702, 0.8359], ["O", 0.8247, 0.846, 0.7546], ["O", 0.7321, 0.0348, 0.9465], ["O", 0.9954, 0.131, 0.9557], ["O", 0.4687, 0.1142, 0.5804], ["O", 0.0431, 0.5355, 0.6847], ["Hf", 0.984, 0.5908, 0.5792], ["Hf", 0.481, 0.3451, 0.6417], ["Hf", 0.07, 0.0728, 0.8233], ["Mg", 0.8794, 0.0699, 0.9093], ["O", 0.087, 0.2291, 0.6014], ["O", 0.3468, 0.3172, 0.592], ["O", 0.0389, 0.9181, 0.7831], ["Mg", 0.0787, 0.5809, 0.812], ["O", 0.2624, 0.7636, 0.8985], ["Mg", 0.5816, 0.0211, 0.6309], ["O", 0.7577, 0.8026, 0.8569], ["Mg", 0.1076, 0.8566, 0.905], ["O", 0.7809, 0.5088, 0.8738], ["O", 0.1281, 0.4314, 0.7778], ["O", 0.4794, 0.4227, 0.4981], ["Hf", 0.2467, 0.153, 0.5886], ["O", 0.8803, 0.3621, 0.8066], ["O", 0.7937, 0.2138, 0.8789], ["O", 0.8421, 0.7009, 0.6062], ["O", 0.6988, 0.5498, 0.9639], ["O", 0.6521, 0.2622, 0.7523], ["Hf", 0.0126, 0.3035, 0.759], ["Mg", 0.2392, 0.3988, 0.829], ["Mg", 0.1835, 0.8051, 0.792], ["O", 0.1235, 0.1241, 0.472], ["O", 0.523, 0.0708, 0.4964], ["O", 0.8712, 0.3721, 0.4764], ["O", 0.2294, 0.0488, 0.856], ["Hf", 0.2701, 0.165, 0.7182], ["O", 0.2698, 0.4944, 0.9423], ["O", 0.0623, 0.484, 0.8664], ["O", 0.6449, 0.4195, 0.6718], ["O", 0.2645, 0.9927, 0.5516], ["Hf", 0.018, 0.3512, 0.6465], ["O", 0.1059, 0.4707, 0.602], ["O", 0.3009, 0.8066, 0.6471], ["O", 0.4743, 0.9656, 0.8646], ["O", 0.9747, 0.9587, 0.8693], ["Hf", 0.7143, 0.8096, 0.5775], ["Mg", 0.9228, 0.0639, 0.6227], ["O", 0.2051, 0.7603, 0.503], ["O", 0.8548, 0.4612, 0.6083], ["O", 0.989, 0.5519, 0.5137], ["O", 0.7596, 0.9659, 0.6076], ["O", 0.3119, 0.2307, 0.5107], ["O", 0.4058, 0.2933, 0.7033], ["O", 0.9016, 0.3383, 0.7061], ["O", 0.5051, 0.2132, 0.8775], ["O", 0.2069, 0.9927, 0.944], ["Mg", 0.5305, 0.5343, 0.5477], ["O", 0.5839, 0.6959, 0.6698], ["O", 0.0905, 0.7311, 0.585], ["O", 0.2777, 0.2771, 0.8742], ["O", 0.5312, 0.86, 0.5903], ["O", 0.7448, 0.7923, 0.5116], ["O", 0.5347, 0.7293, 0.9488], ["Mg", 0.6477, 0.1733, 0.9156], ["Mg", 0.7615, 0.3175, 0.5778], ["Mg", 0.7682, 0.2, 0.811], ["O", 0.022, 0.0717, 0.6822], ["O", 0.8804, 0.872, 0.9792], ["Hf", 0.9146, 0.807, 0.8217], ["O", 0.3846, 0.5312, 0.747], ["Mg", 0.2086, 0.5137, 0.7243], ["O", 0.1361, 0.6687, 0.7541], ["O", 0.7695, 0.0717, 0.7074], ["O", 0.5562, 0.9372, 0.7016], ["O", 0.0503, 0.7224, 0.9461], ["O", 0.1439, 0.3051, 0.6975], ["O", 0.3873, 0.3092, 0.7992], ["O", 0.3933, 0.8835, 0.4741], ["O", 0.5917, 0.5139, 0.7936], ["O", 0.5198, 0.7219, 0.8628], ["O", 0.5906, 0.1891, 0.6554], ["Hf", 0.6685, 0.7946, 0.7182], ["O", 0.388, 0.8767, 0.9788], ["O", 0.696, 0.2508, 0.515], ["Hf", 0.6358, 0.5928, 0.9044], ["Mg", 0.7729, 0.5131, 0.8064], ["O", 0.8481, 0.2311, 0.6281], ["Hf", 0.7426, 0.2492, 0.6873], ["Hf", 0.1213, 0.8762, 0.5476], ["O", 0.0135, 0.8356, 0.6915], ["Hf", 0.3869, 0.1428, 0.835], ["O", 0.4204, 0.0847, 0.767], ["Hf", 0.7252, 0.573, 0.6433], ["Hf", 0.4378, 0.7023, 0.6234], ["Hf", 0.4165, 0.8317, 0.9079], ["Hf", 0.4073, 0.3362, 0.9221], ["O", 0.7945, 0.6521, 0.699], ["O", 0.8467, 0.3591, 0.9745], ["O", 0.0732, 0.7432, 0.8448], ["O", 0.0437, 0.3343, 0.9365], ["Hf", 0.1586, 0.1737, 0.9188], ["O", 0.2389, 0.9748, 0.7226], ["O", 0.9055, 0.636, 0.7882], ["Mg", 0.1684, 0.6025, 0.9032], ["O", 0.5829, 0.3666, 0.5796], ["O", 0.5855, 0.7693, 0.7752], ["O", 0.2849, 0.2284, 0.9581], ["Mg", 0.3994, 0.9137, 0.7397], ["Hf", 0.9761, 0.6723, 0.7199], ["Hf", 0.5004, 0.3843, 0.7572], ["O", 0.6129, 0.6122, 0.4789], ["O", 0.5458, 0.2447, 0.9607], ["Hf", 0.4279, 0.6357, 0.8032], ["O", 0.624, 0.6344, 0.589], ["O", 0.2743, 0.0968, 0.6517], ["Hf", 0.4965, 0.2421, 0.5336], ["O", 0.6724, 0.0366, 0.8041], ["O", 0.0337, 0.2163, 0.8615], ["O", 0.3567, 0.7988, 0.7869], ["O", 0.4113, 0.3949, 0.9949], ["O", 0.5107, 0.4741, 0.8972], ["Hf", 0.6131, 0.8807, 0.8293], ["Mg", 0.599, 0.0831, 0.7442], ["Hf", 0.9268, 0.9945, 0.73], ["O", 0.9929, 0.9412, 0.5051], ["O", 0.3811, 0.6223, 0.5666], ["Hf", 0.9243, 0.3727, 0.8806]]}, "structure_after_r2scan": {"lattice_angstrom": [[10.88, 0.0, 0.0], [0.0, 10.88, 0.0], [0.0, 0.0, 29.547]], "sites_fractional": [["Si", 0.0233, 0.0146, 0.4594], ["Si", 0.2336, 0.2175, 0.4643], ["Si", 0.9656, 0.4841, 0.4664], ["Si", 0.2791, 0.7839, 0.4588], ["Si", 0.4811, 0.9907, 0.4518], ["Si", 0.7624, 0.2725, 0.4651], ["Si", 0.5181, 0.5033, 0.4542], ["Si", 0.7092, 0.7232, 0.4644], ["Si", 0.1243, 0.3776, 0.4238], ["Si", 0.3663, 0.1275, 0.4101], ["Si", 0.1314, 0.8793, 0.4119], ["Si", 0.3731, 0.6248, 0.4162], ["Si", 0.6336, 0.3713, 0.4111], ["Si", 0.8701, 0.1234, 0.42], ["Si", 0.6238, 0.8702, 0.4141], ["Si", 0.8667, 0.6265, 0.4188], ["Si", 0.9997, 0.2511, 0.3725], ["Si", 0.2486, 0.0005, 0.3645], ["Si", 0.9981, 0.7488, 0.3703], ["Si", 0.2456, 0.4977, 0.3712], ["Si", 0.5003, 0.2502, 0.3674], ["Si", 0.7514, 0.9996, 0.3699], ["Si", 0.4974, 0.7474, 0.3679], ["Si", 0.7537, 0.5032, 0.3672], ["Si", 0.125, 0.125, 0.3222], ["Si", 0.375, 0.375, 0.3222], ["Si", 0.125, 0.625, 0.3222], ["Si", 0.375, 0.875, 0.3222], ["Si", 0.625, 0.125, 0.3222], ["Si", 0.875, 0.375, 0.3222], ["Si", 0.625, 0.625, 0.3222], ["Si", 0.875, 0.875, 0.3222], ["Si", 0.0, 0.0, 0.2762], ["Si", 0.25, 0.25, 0.2762], ["Si", 0.0, 0.5, 0.2762], ["Si", 0.25, 0.75, 0.2762], ["Si", 0.5, 0.0, 0.2762], ["Si", 0.75, 0.25, 0.2762], ["Si", 0.5, 0.5, 0.2762], ["Si", 0.75, 0.75, 0.2762], ["Si", 0.125, 0.375, 0.2301], ["Si", 0.375, 0.125, 0.2301], ["Si", 0.125, 0.875, 0.2301], ["Si", 0.375, 0.625, 0.2301], ["Si", 0.625, 0.375, 0.2301], ["Si", 0.875, 0.125, 0.2301], ["Si", 0.625, 0.875, 0.2301], ["Si", 0.875, 0.625, 0.2301], ["Si", 0.0, 0.25, 0.1841], ["Si", 0.25, 0.0, 0.1841], ["Si", 0.0, 0.75, 0.1841], ["Si", 0.25, 0.5, 0.1841], ["Si", 0.5, 0.25, 0.1841], ["Si", 0.75, 0.0, 0.1841], ["Si", 0.5, 0.75, 0.1841], ["Si", 0.75, 0.5, 0.1841], ["Si", 0.125, 0.125, 0.1381], ["Si", 0.375, 0.375, 0.1381], ["Si", 0.125, 0.625, 0.1381], ["Si", 0.375, 0.875, 0.1381], ["Si", 0.625, 0.125, 0.1381], ["Si", 0.875, 0.375, 0.1381], ["Si", 0.625, 0.625, 0.1381], ["Si", 0.875, 0.875, 0.1381], ["Si", 0.0001, 0.0042, 0.0904], ["Si", 0.245, 0.2487, 0.0895], ["Si", 0.0069, 0.4962, 0.09], ["Si", 0.248, 0.7511, 0.0918], ["Si", 0.5002, 1.0, 0.091], ["Si", 0.7563, 0.2424, 0.0944], ["Si", 0.4981, 0.5057, 0.093], ["Si", 0.7528, 0.7452, 0.0906], ["Si", 0.1206, 0.368, 0.0384], ["Si", 0.3704, 0.1198, 0.0436], ["Si", 0.1231, 0.8727, 0.0448], ["Si", 0.3721, 0.6294, 0.0444], ["Si", 0.6352, 0.3776, 0.0546], ["Si", 0.878, 0.1318, 0.043], ["Si", 0.6318, 0.8779, 0.0447], ["Si", 0.8816, 0.6196, 0.0439], ["Si", 0.9717, 0.27, 0.9855], ["Si", 0.2648, 0.9724, 0.9965], ["Si", 0.9829, 0.7665, 0.9971], ["Si", 0.2777, 0.4778, 0.9983], ["Si", 0.4937, 0.274, 0.0126], ["Si", 0.7767, 0.981, 0.9979], ["Si", 0.4885, 0.7705, 0.0018], ["Si", 0.766, 0.4732, 0.003], ["Mg", 0.432, 0.9598, 0.5447], ["Mg", 0.2712, 0.49, 0.5937], ["Hf", 0.154, 0.9221, 0.6597], ["O", 0.3967, 0.5175, 0.6453], ["O", 0.1544, 0.1742, 0.7737], ["O", 0.0631, 0.973, 0.6029], ["O", 0.9203, 0.1311, 0.78], ["O", 0.2798, 0.5713, 0.8365], ["O", 0.8181, 0.8455, 0.7521], ["O", 0.7311, 0.0364, 0.9488], ["O", 0.9936, 0.1314, 0.9573], ["O", 0.4629, 0.1185, 0.5806], ["O", 0.0322, 0.5324, 0.6851], ["Hf", 0.9759, 0.5913, 0.5801], ["Hf", 0.4719, 0.3425, 0.6417], ["Hf", 0.0663, 0.0702, 0.8245], ["Mg", 0.8774, 0.0722, 0.9107], ["O", 0.0773, 0.2253, 0.6022], ["O", 0.3307, 0.3173, 0.597], ["O", 0.0311, 0.9145, 0.7848], ["Mg", 0.0838, 0.5871, 0.8126], ["O", 0.2577, 0.7634, 0.9005], ["Mg", 0.5746, 0.021, 0.631], ["O", 0.752, 0.8062, 0.8572], ["Mg", 0.1004, 0.8517, 0.907], ["O", 0.7781, 0.5091, 0.8741], ["O", 0.1219, 0.4302, 0.7775], ["O", 0.4755, 0.4189, 0.4979], ["Hf", 0.2392, 0.1547, 0.5873], ["O", 0.8746, 0.3605, 0.8066], ["O", 0.7901, 0.2135, 0.8798], ["O", 0.8335, 0.7014, 0.6081], ["O", 0.6952, 0.5506, 0.9644], ["O", 0.6453, 0.2653, 0.7529], ["Hf", 0.0069, 0.3017, 0.7593], ["Mg", 0.2303, 0.3989, 0.8301], ["Mg", 0.1819, 0.8301, 0.7656], ["O", 0.1209, 0.1223, 0.4763], ["O", 0.5226, 0.0671, 0.4973], ["O", 0.8688, 0.3723, 0.4805], ["O", 0.2259, 0.0532, 0.8572], ["Hf", 0.261, 0.1636, 0.7167], ["O", 0.266, 0.495, 0.9435], ["O", 0.0636, 0.4761, 0.8652], ["O", 0.6355, 0.4195, 0.6725], ["O", 0.2591, 0.9875, 0.5545], ["Hf", 0.0087, 0.3502, 0.6465], ["O", 0.0969, 0.471, 0.603], ["O", 0.2943, 0.8033, 0.6476], ["O", 0.4695, 0.9653, 0.8648], ["O", 0.9725, 0.9597, 0.8712], ["Hf", 0.7068, 0.8094, 0.5779], ["Mg", 0.9162, 0.067, 0.6215], ["O", 0.2043, 0.757, 0.5043], ["O", 0.8472, 0.4615, 0.6091], ["O", 0.9852, 0.5536, 0.5149], ["O", 0.7513, 0.9651, 0.6089], ["O", 0.3074, 0.2281, 0.5134], ["O", 0.3947, 0.2934, 0.7038], ["O", 0.8943, 0.3356, 0.7068], ["O", 0.5016, 0.2114, 0.878], ["O", 0.2022, 0.9943, 0.9461], ["Mg", 0.5249, 0.5339, 0.5465], ["O", 0.5772, 0.6973, 0.6688], ["O", 0.0833, 0.7312, 0.5869], ["O", 0.2751, 0.278, 0.8751], ["O", 0.5238, 0.8603, 0.5906], ["O", 0.7413, 0.789, 0.5128], ["O", 0.5324, 0.7313, 0.9494], ["Mg", 0.6443, 0.1727, 0.9163], ["Mg", 0.7566, 0.3198, 0.5764], ["Mg", 0.7622, 0.2001, 0.8113], ["O", 0.0166, 0.0695, 0.6824], ["O", 0.8784, 0.8729, 0.9835], ["Hf", 0.9138, 0.8022, 0.8247], ["O", 0.3755, 0.5321, 0.7473], ["Mg", 0.2008, 0.5107, 0.7236], ["O", 0.1291, 0.667, 0.7531], ["O", 0.7649, 0.0763, 0.7087], ["O", 0.5545, 0.9392, 0.7009], ["O", 0.0485, 0.7218, 0.9509], ["O", 0.136, 0.3031, 0.6972], ["O", 0.384, 0.3113, 0.8002], ["O", 0.3915, 0.882, 0.4763], ["O", 0.5835, 0.516, 0.7946], ["O", 0.5128, 0.7208, 0.8626], ["O", 0.5797, 0.1867, 0.6581], ["Hf", 0.6633, 0.7945, 0.7176], ["O", 0.3849, 0.8776, 0.98], ["O", 0.6936, 0.2481, 0.5147], ["Hf", 0.633, 0.594, 0.9045], ["Mg", 0.7681, 0.5126, 0.8063], ["O", 0.8379, 0.232, 0.628], ["Hf", 0.7342, 0.2515, 0.6872], ["Hf", 0.1163, 0.872, 0.5469], ["O", 0.0148, 0.8337, 0.6939], ["Hf", 0.3832, 0.1442, 0.8349], ["O", 0.4129, 0.085, 0.7659], ["Hf", 0.7149, 0.5721, 0.6433], ["Hf", 0.4311, 0.7003, 0.6225], ["Hf", 0.4121, 0.8303, 0.9077], ["Hf", 0.4036, 0.336, 0.9226], ["O", 0.7847, 0.6458, 0.7], ["O", 0.8438, 0.3604, 0.9779], ["O", 0.0505, 0.7281, 0.8549], ["O", 0.0362, 0.3344, 0.9372], ["Hf", 0.1551, 0.1748, 0.9196], ["O", 0.2322, 0.9648, 0.7223], ["O", 0.9023, 0.6356, 0.7881], ["Mg", 0.1629, 0.602, 0.903], ["O", 0.5756, 0.3637, 0.58], ["O", 0.5773, 0.7719, 0.7743], ["O", 0.2803, 0.2302, 0.9595], ["Mg", 0.4019, 0.9157, 0.7377], ["Hf", 0.9656, 0.6694, 0.7202], ["Hf", 0.4935, 0.3875, 0.7572], ["O", 0.6099, 0.6094, 0.4805], ["O", 0.5418, 0.2443, 0.9614], ["Hf", 0.4174, 0.6387, 0.8025], ["O", 0.6159, 0.6337, 0.5888], ["O", 0.2648, 0.0918, 0.651], ["Hf", 0.4979, 0.2385, 0.5314], ["O", 0.6637, 0.0376, 0.8038], ["O", 0.0295, 0.2149, 0.8617], ["O", 0.3472, 0.7998, 0.7839], ["O", 0.4088, 0.3955, 0.9965], ["O", 0.5091, 0.4741, 0.8997], ["Hf", 0.6073, 0.8808, 0.8288], ["Mg", 0.5934, 0.0867, 0.7432], ["Hf", 0.9193, 0.9951, 0.7305], ["O", 0.9881, 0.9397, 0.5056], ["O", 0.3743, 0.6183, 0.5664], ["Hf", 0.9216, 0.3725, 0.8804]]}, "definitions": "The barrier for holes is the channel's valence edge less the insulator's, and that for electrons is the insulator's conduction edge less the channel's. By our own rule, the glass's valence edge passes over one filled level for every 20 anions, which in oxides usually puts it 0.2 to 0.7 eV under the highest, and with nitrogen can put it further. Its conduction edge passes over up to as many empty levels that are spread over fewer than ten atoms.", "run_times": ["r²SCAN and HSE06 on the channel's crystal in our DFT code (8 atoms): 26 s on 16 vCPUs (Intel Xeon).", "melt, quench and vibrations of the glass with PET-MAD, 6 runs (104 atoms): 1,534 to 2,556 s each on 4 vCPUs (AMD EPYC).", "r²SCAN relaxation of the glass in our DFT code, 6 runs (104 atoms): 89 to 651 s each on 16 vCPUs (AMD EPYC, Intel Xeon).", "levels of the glass in our DFT code, once with HSE06 and twice with dielectric-dependent PBE0, 6 runs (104 atoms): 507 to 1,567 s each on 16 vCPUs (AMD EPYC, Intel Xeon).", "melt and quench of the insulator on the channel with PET-MAD, 10 runs (221 atoms): 489 to 1,217 s each on 16 vCPUs (AMD EPYC, Intel Xeon).", "r²SCAN relaxation of the stack in our DFT code, 10 runs (221 atoms): 156 to 453 s each on 16 vCPUs (AMD EPYC, Intel Xeon)."]}